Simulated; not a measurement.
{"formula": "CeIn3", "space_group": "Pm-3m", "property": "relaxed structure and ground state", "method": {"name": "HSEsol", "program": "dft", "in_general": "The crystal is relaxed with density functional theory in a plane-wave PAW code, using HSEsol, a hybrid of PBEsol with a quarter of exact exchange at short range, with spin. DFT starts from a learned potential's guess (PET-MAD or PET-OMat) where that lies near the starting structure, and from the starting structure too where the guess goes far. A few collinear magnetic orders are tried wherever a moment survives, and the relaxation keeps the starting symmetry unless such an order lowers it. All this is at 0 K, for perfectly ordered crystals, without zero-point energy, spin–orbit coupling, a Hubbard U or long-range dispersion forces. Here r²SCAN relaxes each crystal first and searches its magnetic orders. HSEsol then relaxes it again on a coarser k-mesh, and its energy is corrected to the usual mesh by the change that r²SCAN shows between the two. In HSE06, where we tested it, that leaves an error of about 2 meV per atom in an insulator, and up to 20 in a metal. Where both functionals give a crystal no moments and a gap of over 0.15 eV, and r²SCAN shows that the coarser mesh displaces its structure, that is corrected in the same way.", "caveats": ["Elemental Ce has several states of the f electrons in HSEsol, and we haven't checked that the lowest is found. So a formation energy is less sure than usual.", "HSEsol keeps HSE06's screening length, which HSE06's authors chose partly by its agreement with 13 solids' measured band gaps."]}, "notes": ["Ce's 4f electrons are in the valence. Functionals often place such levels poorly, and we haven't tested HSEsol on them.", "HSEsol began from r²SCAN's result, and ran on a coarser k-mesh. Its energy is corrected to the usual mesh by the change that r²SCAN shows between the two, which in a metal leaves it uncertain by 5 to 20 meV per atom.", "Elemental Ce has several states of the f electrons in HSEsol, and we haven't checked that the lowest is found. So a formation energy is less sure than usual."], "values": {"volume_Å3_per_atom": 25.41, "density_g_per_cm3": 7.92, "formation_energy_eV_per_atom": -0.628, "band_gap_eV": 0.0, "magnetic_order": "antiferromagnetic", "net_spin_moment_μB_per_formula_unit": 0.0, "largest_atomic_spin_moment_μB": 1.0}, "structure": {"cell": {"a": 4.667}, "sites": [["Ce", "1a", 0, 0, 0], ["In", "3c", 0, 0.5, 0.5]], "relaxed_in": "HSEsol", "starting_structure": "a measured one from the Crystallography Open Database", "before_relaxation": {"space_group": "Pm-3m", "cell": {"a": 4.691}, "sites": [["Ce", "1a", 0, 0, 0], ["In", "3c", 0, 0.5, 0.5]]}}, "measured": ["Measured at an unlisted temperature: a = 4.691 Å (Moshopoulou et al., Acta Crystallographica B, 2006; COD 2100455). The relaxed volume is 1.5% smaller."], "notes_on_the_results": {"notes": ["Relaxed CeIn₃: space group Pm-3m, 4 atoms in the primitive cell, 25.41 Å³ per atom, 7.92 g/cm³", "Neighbours: Ce has 12 In at 3.30 Å [cuboctahedron]. In has 4 Ce at 3.30 Å and 8 In at 3.30 Å [cuboctahedron].", "Formation energy: −0.628 eV per atom, from fcc Ce (space group Fm-3m, ferromagnetic in the lowest state that our search found in HSEsol) and tetragonal In (space group I4/mmm).", "Magnetism: antiferromagnetic, with no net moment. Spins are opposed in 2/3 of the Ce–Ce pairs at 4.67 Å and in 2/3 at 6.60 Å. The spins form alternating (110) layers, 3.3 Å apart. The moments within atomic spheres, whose radii are about 0.4 of each atom's shortest bond and so grow with it, are Ce ±1.00 μB. r²SCAN searched the magnetic orders from five collinear starts, and its best with opposed spins was then relaxed in HSEsol, as were parallel spins. In HSEsol it lies 6.5 meV per Ce below them, give or take 80 on these k-meshes, which is too little to rank them. In r²SCAN itself, the best order with opposed spins lies 9.7 meV per Ce below parallel spins.", "The d or f electrons can settle in several states. Started with a U on them, they end 200 meV per atom lower than from the usual start, before HSEsol moves any atom, and that state is given. The U itself isn't in the result.", "This state strains the crystal by up to 0.3%, which is averaged out in the structure above.", "r²SCAN had relaxed the crystal to 25.90 Å³ per atom.", "Band gap (HSEsol): none, so it is a metal."]}, "run_times": {"this_calculation": ["r²SCAN single point, 14 runs: from 5 s (4 atoms, 500 k-points, light settings) to 99 s (8 atoms, 432 k-points, spin-polarised) on 4 vCPUs (AMD EPYC), summing to 8.8 min.", "r²SCAN relaxation (4 atoms, 500 k-points, spin-polarised, 5 steps): 42 s on 4 vCPUs (AMD EPYC).", "r²SCAN relaxation, 2 runs (spin-polarised, 4 steps): 28 s (8 atoms, 432 k-points) and 32 s (4 atoms, 2,048 k-points) on 16 vCPUs (AMD EPYC).", "HSEsol single point, 4 runs (8 atoms, 128 k-points, spin-polarised): 1.8 to 8.5 min each on 16 vCPUs, summing to 17 min.", "PBEsol+U single point, 4 runs (8 atoms, 3×3×3 k-mesh, spin-polarised): 4 to 6 s each on 4 vCPUs (AMD EPYC), summing to 19 s.", "PBEsol+U search for the lowest filling of the orbitals, 2 runs (8 atoms, 3×3×3 k-mesh, spin-polarised, light settings): 7 to 22 s each on 4 vCPUs (AMD EPYC).", "HSEsol relaxation, 2 runs (8 atoms, 128 k-points, spin-polarised, 4 steps): 6.3 to 8.0 min each on 16 vCPUs (AMD EPYC).", "Together these used 9.3 vCPU-hours."]}}